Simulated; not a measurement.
{"formula": "Mg4HgS5", "space_group": "R3m", "property": "point defect", "of": {"defect": "Hg on S's site", "site": ["S", "3a", 0, 0, 0.9505]}, "method": {"name": "r²SCAN supercell at one k-point, searched from several starting structures in PBEsol, corrected for its size, and set against HSE06's band edges", "program": "VASP 6.6.1, with our DFT code for the band edges and the permittivity, and pydefect 0.10.1 for the correction"}, "notes": ["The remaining notes are on the crystal's structure and ground state.", "The gap in r²SCAN is typically 20 to 30% too narrow, by our tests."], "caution": "Some of these results are doubtful; see the notes after them.", "structure": {"cell": {"a": 4.044, "c": 49.432}, "sites": [["Mg", "3a", 0, 0, 0], ["Mg", "3a", 0, 0, 0.1969], ["Mg", "3a", 0, 0, 0.3988], ["Mg", "3a", 0, 0, 0.7978], ["Hg", "3a", 0, 0, 0.597], ["S", "3a", 0, 0, 0.1472], ["S", "3a", 0, 0, 0.3492], ["S", "3a", 0, 0, 0.5454], ["S", "3a", 0, 0, 0.7482], ["S", "3a", 0, 0, 0.9505]], "relaxed_in": "r²SCAN", "starting_structure": "a calculated one from the Alexandria database"}, "values": {"host_band_gap_eV": 2.28, "stable_charges": [2, 0, -2], "further_charges_may_be_stable": true, "transition_levels": [{"charges": "+2/0", "above_valence_band_eV": 1.14, "below_conduction_band_eV": 1.14}, {"charges": "0/-2", "above_valence_band_eV": 2.21, "below_conduction_band_eV": 0.07}], "formation_energy_with_fermi_level_at_valence_band_top_eV": {"+2": -0.47, "+1": 0.89, "0": 1.81, "-1": 4.09, "-2": 6.23, "-3": 9.4}, "formation_energy_with_fermi_level_in_mid_gap_eV": 1.81, "growth_for_these_energies": {"favours_the_defect": "most", "chemical_potentials_from_elements_at_0_K_eV": {"Hg": 0.0, "S": -0.48}, "in_equilibrium_with": ["the phases into which the crystal would decompose, in its place", "elemental Hg", "solid HgS from the Materials Project"]}, "opposite_growth": {"chemical_potentials_from_elements_at_0_K_eV": {"Hg": -0.48, "S": 0.0}, "in_equilibrium_with": ["the phases into which the crystal would decompose, in its place", "elemental S", "solid HgS from the Materials Project"], "adds_to_formation_energy_eV": 0.96}, "capture_of_a_carrier": {"charge_before": 1, "captures": "electron", "zero_phonon_line_eV": 1.37, "relaxation_energy_eV": 0.58, "mean_phonon_energy_meV": 23, "huang_rhys_factor": null, "classical_barrier_to_nonradiative_capture_eV": 0.27, "emission_peak_if_radiative_eV": 0.79, "emission_width_at_300_K_eV": 0.42}}, "ground_state": {"method": "r²SCAN", "program": "our DFT code", "energy_above_hull_meV_per_atom": 38, "magnetic_order": "none"}, "notes_on_the_results": {"notes": ["Charges from +2 to −4 were calculated, in a supercell of 70 atoms whose images lie 10.7 Å apart. There, at one mean-value k-point, away from Γ, VASP relaxed 26 defect structures with PBEsol, and then, with r²SCAN, the best at each charge that the defect held. A relaxation stops, often at its first step in the second functional, once it is predicted to gain under 4 meV more in the first or 8 meV in the second, and that gain is counted. One that runs out of steps may have up to 50 meV left. The size correction (after Kumagai and Oba) uses a static permittivity of 7.3 to 8.7 by axis. Of three sites it is on the one that is lowest at a charge of −4, by 0.92 and 2.46 eV in PBEsol. Its other charges were started only there, and on another site its levels may differ. Of the five sites that S has, only three were calculated.", "Aligned by the mean electrostatic potential, HSE06's valence-band top lies 0.40 eV below r²SCAN's, and its conduction-band bottom 0.17 eV above r²SCAN's, whose gap is 1.72 eV with the supercell's settings. These values leave out spin–orbit coupling, which narrows the ground state's gap by 0.03 eV. Unless it is said below, a deep level stays put while those edges move, so its depth changes by that edge's shift.", "The level (+2/0) takes more than one electron at once (negative U), and there the charge +1 lies 0.23 eV higher. The level (0/−2) takes more than one electron at once, but there the charge −1 lies 0.07 eV higher, so near that a negative U isn't shown.", "At a charge of −2, it has 2 Mg at 2.60 to 3.17 Å, 2 Hg at 2.77 to 3.16 Å and 2 S at 2.77 to 3.08 Å, where S had 1 Mg at 2.45 Å and 3 Hg at 2.54 Å (of which 1 Hg is now 3.45 Å away), and lies 1.7 Å off the site, and one Hg atom has moved 1.5 Å off its site. At a charge of 0, it has 1 Mg at 2.66 Å, 3 Hg at 2.89 to 3.07 Å and 1 S at 3.16 Å, where S had 1 Mg at 2.45 Å and 3 Hg at 2.54 Å, and lies 1.2 Å off the site, and 3 Hg atoms have moved 0.6 to 0.8 Å off their sites. At a charge of +2, it has 1 Mg at 3.00 Å and 3 Hg at 3.03 Å, where S had 1 Mg at 2.45 Å and 3 Hg at 2.54 Å.", "These energies put the crystal 38 meV per atom above its competing phases of other formulas, so it is taken as level with them, which narrows the chemical potentials' range or fixes them.", "At a charge of +1 the defect can capture an electron from the conduction-band bottom, which frees 1.37 eV. The atoms then move, by 9.7 amu^½ Å in mass-weighted distance, and give 0.58 eV to phonons, so the emission peaks at 0.79 eV. Of that relaxation, 0.14 eV is the correction for the cell's size, mostly for the ions' polarisation beyond it. The motion and its forces are only those within the cell. By the forces that set off that motion, the phonons' mean energy is 23 meV, and so the Huang–Rhys factor is 25. That makes the band 0.27 eV wide at half its height in the cold, and 0.42 eV at 300 K. The two states' parabolas cross 0.27 eV up, which is the classical barrier to capture without light. Any error in HSE06's gap passes into these energies. This capture is at the level (+1/0), 0.92 eV above the valence-band top and 1.37 eV below the conduction-band bottom. That isn't among the levels above, since the state at a charge of +1 misses being stable by 0.23 eV where it comes nearest. In that state, with one unpaired electron and 58% of the atoms' spin on three Hg and one S, it has 1 Mg at 2.78 Å, 3 Hg at 2.92 Å and 1 S at 3.29 Å, where S had 1 Mg at 2.45 Å and 3 Hg at 2.54 Å, and lies 0.8 Å off the site, and 2 Hg atoms have moved 0.6 to 0.7 Å off their sites. Stiff modes rule the phonons' mean energy, and far softer ones the atoms' motion, so that Huang–Rhys factor can't be trusted. In our tests in GaN, this method's emission peaks were 0.15 to 0.9 eV too low.", "That near the conduction-band bottom, and at so high a charge, (0/−2) may not lie in the gap at all, given the error of the correction for the cell's size.", "With the Fermi level at the valence-band top, the formation energy is 12.32 eV at a charge of −4. By these runs that charge is never stable, and in a larger cell the defect may not keep it.", "With the Fermi level less than 0.24 eV above the valence-band top its energy is below zero, so it would form until it had pushed the Fermi level back.", "At a charge of −3, where it isn't stable, the last carriers may be the band's own, which only so small a cell holds near the defect. The level (0/−2) lies inside r²SCAN's own conduction band, and would leave the gap if it moved with that edge to HSE06's. Only the nearest neighbours are listed, so longer bonds may be left out."], "on_the_method": {"known_error": "This sort of defect wasn't checked systematically, but donors' levels deeper than 0.1 eV were 0.4 eV from measured ones on average, and anion vacancies' 0.6 eV; formation energies were 0.5 eV off for Schottky and Frenkel pairs, nearly all in halides, and a like calculation of neutral oxygen vacancies was 0.8 eV off."}}, "run_times": {"this_property": ["Our DFT code, r²SCAN single point (10 atoms, 49 k-points): 8 s on 4 vCPUs (AMD EPYC).", "Our DFT code, HSE06 single point (10 atoms, 49 k-points): 19 s on 16 vCPUs (Intel Xeon).", "Our DFT code, r²SCAN single point with band energies (10 atoms, 100 k-points, bands at 4 k-points): 6 s on 4 vCPUs (AMD EPYC).", "Our DFT code, r²SCAN DFPT Γ-point phonons, permittivity and Born charges with their ground state (10 atoms, 100 k-points, further k-points of its own for the field's response): 55 s on 16 vCPUs (AMD EPYC).", "pydefect, finite-size charge corrections, 29 runs: 2 to 4 s each on 4 vCPUs, summing to 85 s.", "Its runs, timed or not, include those on the perfect crystal, and any on an element, but not those behind its hull of competing phases."]}}